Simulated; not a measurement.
{"formula": "HoCo2Si2", "space_group": "I4/mmm", "property": "barrier to an atom's migration", "of": {"atom": "Co", "mechanism": "interstitial", "path": "the easiest"}, "method": {"name": "r²SCAN in a supercell, on paths from nudged elastic bands in the learned potential PET-OMat", "program": "Our DFT code, with UPET 0.3.1 and ASE 3.30 for the paths", "known_error": ""}, "notes": ["The barrier is the least energy, above the lowest form of one isolated interstitial, at which the hops that were found join into an endless path. The energy to make the interstitial, its binding to other defects, and zero-point motion are left out.", "The supercell has 45 atoms and repeats every 9.5 Å, with the crystal's lattice held. The interstitial is neutral, since the crystal is a metal.", "The potential's own figures and the hops' lengths come from structures that the learned potential PET-OMat relaxed and DFT didn't. The potential was trained on PBE.", "Within one search, any second potential only recalculates the energies, with no atom moved, and its figures aren't given here.", "The search follows a limited number of forms and hops, and can miss a lower path.", "Fixed settings of the search for hops, unless a run says otherwise: BFGS relaxes the defect's forms to 0.015 eV/Å or for 150 steps, whichever comes first. Each hop is first relaxed halfway along, in up to 5 of the roomiest ways past the atoms in between. Only hops that may bear on a barrier, and a few more, get a band, by one of those ways. Another way gets one only if its middle lies below that band's top, so a lower way can be missed. A band starts with 5 to 9 images between its ends, and has springs of 1 eV/Å² and the improved tangent. FIRE moves it to 0.3 eV/Å or for 25 steps, and then, with its top image climbing and looser limits for the others, to 0.04 eV/Å or for 80 steps. A band that passes a resting place is split there. A top image that hasn't settled is then moved on its own, by BFGS. A hop is given up if its ends relax to other places, if over 0.12 eV/Å is left on its top image, or if an atom jumps over 2.2 Å between images. In a larger cell BFGS relaxes each form and saddle to 0.01 eV/Å or for 110 steps, with a saddle kept from moving along its unstable mode, or along its band if none is found. It counts as lost there if its fastest atom's distance to one of its 4 nearest neighbours changes by over 0.3 Å. Any band still running 120 minutes into the search is stopped, and so is any relaxation at 180 minutes.", "Fixed settings of the denser bands in PET-OMat: up to 12 hops that still have no saddle, and may decide the easiest path or the barrier that was asked for, get such bands from two starts, and keep the lower. Those have 7 to 35 images between their ends, whatever number the run has set, and springs of 5 eV/Å². FIRE moves them whole for up to 250 steps, and only then do their top images climb, by BFGS. They are given up 220 minutes into the search, and in this potential the search's other two limits on time are 180 minutes longer than usual.", "Fixed settings of DFT's correction of a hop: it takes up to 10 quasi-Newton steps, which start from the potential's force constants and move no atom over 0.2 Å. They end once the next is predicted to change the energy by under 0.02 eV, or 0.06 after the last that is allowed, and that change is added. A saddle whose first forces reach 0.15 eV/Å (rms) is also tested by a step off it, if any step is left.", "The remaining notes are on the crystal's structure and ground state.", "Ho is calculated as trivalent, with its 4f electrons held in the core, so their moment and levels are left out. Its PAW file is pslibrary's, regenerated with an added f projector that was set by agreement with VASP."], "caution": "Some of these results are doubtful; see the notes after them.", "structure": {"cell": {"a": 3.836, "c": 9.68}, "sites": [["Ho", "2a", 0, 0, 0], ["Co", "4d", 0, 0.5, 0.25], ["Si", "4e", 0, 0, 0.3713]], "relaxed_in": "r²SCAN", "starting_structure": "a calculated one from the Materials Project"}, "values": {"barrier_eV": 1.66, "path_crosses_the_crystal": "in the ab plane", "hops_calculated_in_DFT": [{"between": "two like interstitial sites", "length_Å": 2.71, "direction": "along ⟨110⟩", "saddle_above_the_lowest_form_eV": 1.66}], "neighbours_of_the_moving_atom": {"at_the_limiting_saddle": "2 Si at 2.02 Å and 1 Ho at 2.16 Å", "nearest_other_atom_there": "Co at 2.81 Å", "nearest_Si_there_had_they_not_moved": "1.58 Å"}, "by_the_learned_potential_alone": {"barrier_without_size_correction_eV": null, "energies_along_the_limiting_hop_without_size_correction_eV": [0.0, 0.4, 1.16, 1.42, 1.2, 0.44, 0.0], "limiting_hop_bows_by_Å": 0.4}}, "ground_state": {"method": "r²SCAN", "program": "our DFT code", "energy_above_hull_meV_per_atom": 0, "magnetic_order_without_4f_moments": "none"}, "notes_on_the_results": {"notes": ["As the potential relaxes it in this supercell, without DFT, the interstitial is at (0.00, 0.50, 0.00), with 2 Ho at 2.27 Å, 4 Si at 2.28 Å and 2 Co at 2.49 Å.", "The barrier isn't corrected for the strain between the defect and its periodic copies, which is often worth 0.1 eV. The potential's correction, from a cell of 270 atoms (16.3 Å), wasn't applied, since its energies shift there against each other by up to 0.26 eV, which is more than strain would explain, so the cell's size may matter more than usual. With the larger cell's energies, the potential's own barrier would go from 1.42 to 1.16 eV. No elastic band was run there, and its forms and saddles were only relaxed again, so one of them may have turned into another.", "On the potential's interstitial and saddle, r²SCAN found forces of 0.14 eV/Å (rms). Relaxing them in r²SCAN moved atoms by up to 0.04 Å. That took 1 step for the interstitial and 1 step for the saddle.", "Of 5 candidate hops, the potential has a finished band for 4. The search dropped 1 of the 5 beforehand, for lying over about 5 eV halfway or for sliding to another resting place. With no correction for the cell's size, it has the limiting hop's top at 1.42 eV. The lowest hops that this calculation left to the potential are one of 3.84 Å along a, with its top at 2.05 eV; one in which 2 atoms move together, by 3.63 and 2.42 Å, at 2.39 eV; one in which 2 atoms move together, by 2.42 and 2.42 Å, at 2.42 eV.", "Joining hops into one network in all three directions takes 2.72 eV with a size correction, by a calculation that rests partly on structures which only the potential relaxed.", "The potential's own barrier has no value, since the top of a hop that may decide the barrier changes from 1.42 to 1.16 eV between supercells of 45 and 270 atoms. Taken as they stand, its energies give 1.42 eV in this supercell."]}, "run_times": {"this_property": ["The learned potential PET-OMat, relaxations and nudged elastic bands for an interstitial's hops, then single points of the smaller cell in MACE-MPA-0 (46 atoms, at least 4 paths, minima and saddles relaxed again with 271 atoms): 5.6 min on 16 vCPUs (Intel Xeon).", "The learned potential PET-OMat, finite-difference Hessian to precondition DFT's steps, 2 runs (46 atoms): 30 to 31 s each on 4 vCPUs (AMD EPYC).", "Our DFT code, r²SCAN single point, 5 runs (46 atoms, 96 k-points): 33 s to 2.9 min each on 16 vCPUs, summing to 5.6 min.", "Together these used 3.0 vCPU-hours."]}}